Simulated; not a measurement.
{"formula": "La6CoIn2Ga", "space_group": "R-3", "property": "electric field gradients and quadrupole couplings", "method": {"name": "r²SCAN", "program": "dft", "known_error": "In our tests on 74 crystals, none a known magnet or with a U, 83 quadrupole couplings lay typically 10% from the measured ones, but small ones can be far off, and in four salts with nearly degenerate d orbitals Fe's Mössbauer splittings were mostly 1.6 to 3 times too large."}, "notes": ["The gradients are for atoms at rest. Vzz is the tensor's principal value of largest size. A coupling is the size of eQVzz/h, for the isotope's tabulated quadrupole moment Q (Stone, IAEA, INDC(NDS)-0833, 2021).", "Spin–orbit coupling is left out, which can move the gradients at and beside In. In our tests it moved some heavy elements' by next to nothing, and Bi's in Bi₂Se₃ by over half.", "The remaining notes are on the crystal's structure and ground state.", "r²SCAN puts the magnetic metals Cr, Fe and Co too low in energy beside many of their compounds, so one that has been made can seem unstable, most of all where that element is among its competing phases.", "r²SCAN can give a metal moments that are too large, or that the real one lacks, and can choose the wrong order."], "caution": "Some of these results are doubtful; see the notes after them.", "values": {"sites": {"La": {"Vzz_1e21_V_per_m2": -9.34, "asymmetry": 0.06, "isotope": "139La", "quadrupole_coupling_size_MHz": 46.5, "highest_NQR_line_MHz": 9.96}, "Co": {"Vzz_1e21_V_per_m2": 0.55, "asymmetry": 0.86, "isotope": "59Co", "quadrupole_coupling_size_MHz": 5.62, "highest_NQR_line_MHz": 1.11}, "In": {"Vzz_1e21_V_per_m2": 6.73, "asymmetry": 0.02, "isotope": "115In", "quadrupole_coupling_size_MHz": 126, "highest_NQR_line_MHz": 20.9}, "Ga": {"Vzz_1e21_V_per_m2": 11.8, "asymmetry": 0.01, "Vzz_axis": "along c (towards a neighbouring In)", "isotope": "69Ga", "quadrupole_coupling_size_MHz": 48.7, "highest_NQR_line_MHz": 24.3}}}, "structure": {"cell": {"a": 9.096, "c": 12.25}, "sites": [["La", "18f", 0.0031, 0.3649, 0.7377], ["Co", "3a", 0, 0, 0], ["In", "6c", 0, 0, 0.2248], ["Ga", "3b", 0, 0, 0.5]], "relaxed_in": "r²SCAN", "starting_structure": "a calculated one from the Alexandria database"}, "ground_state": {"method": "r²SCAN", "program": "dft", "energy_above_hull_meV_per_atom": 85, "magnetic_order": "antiferromagnetic"}, "notes_on_the_results": {"notes": ["By Löwdin's projections, Ga's p orbital along the axis of Vzz holds 0.58 electrons, and the two across it 0.81 each on average. These counts move charge from anions to cations, so they compare only between sites with like neighbours, and to about 0.03 electron. In our tests such counts followed large changes of a gradient, but not always those of about 10%.", "At La, Co and In, a coarser mesh of k-points may change the gradient by up to a quarter, or by 0.04 × 10²¹ V/m² where it is small.", "The gradients are those of the magnetic state, whose order, uneven filling of the orbitals or slight distortion can give a site a gradient or an asymmetry that the structure's symmetry forbids. Where it makes a site's atoms differ, the largest is given. Vzz runs from −9.34 to −8.92 at La. An NQR line leaves out the hyperfine field of that order, which would split it.", "Where the asymmetry is near 1, Vzz's sign and axis say little.", "The remaining notes are on the crystal's structure and ground state.", "In its magnetic order, a distortion strains the crystal by up to 0.2%, which is averaged out in the structure that is given."]}, "run_times": {"this_property": ["r²SCAN single point with electric field gradients, 2 runs (20 atoms, spin-polarised): 2.3 min (144 k-points) and 3.6 min (350 k-points) on 16 vCPUs (AMD EPYC).", "r²SCAN single point (20 atoms, 200 k-points, spin-polarised): 3.1 min on 16 vCPUs (AMD EPYC).", "Together these used 2.4 vCPU-hours."]}}